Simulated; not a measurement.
{"material": "amorphous SiO₂/largely crystalline HfO₂ with an oxide layer of 75% Be and 25% Li", "family": "dipole layers between amorphous silica and largely crystalline hafnia", "design": {"dopant": "Li", "codopant": "Be", "share": 75}, "added_cations_1e14_per_cm2": {"Be": 5.44, "Li": 1.81}, "method": "Learned potentials made this structure. NEP89 quenched the two films, and PET-MAD relaxed them, and then, with every mass set to 25 u, melted the middle of the stack at 5000 K, held it at 3200 K for 4.5 ps, cooled it to 1400 K in 9 ps and then to 100 K, and relaxed it. r²SCAN at 500 eV (PAW, Γ point, dipole correction) then relaxed it for up to 12 steps, towards 0.12 eV/Å. Atoms tagged 0 stayed where the potentials put them, and those tagged 2 moved as one body. The undoped stacks' and crystalline oxides' values were calculated beforehand in the DFT code, with the same PAW files. A threshold shift is the vacuum step of a blank, which is the same stack with a layer of HfO₂, less this stack's.", "check_against_measurements": "This method missed its check: for six elements, differences between mean shifts were 0.32 V off, where 0.25 was allowed and predicting no change gives 0.44. That supports a large change's direction, and not its size. The other quantities are unchecked. No measured shift was compared for Be. No measured shift was compared for Li.", "limits": "There is no silicon channel, gate metal or fixed charge, and the layer was put at the interface by hand. The potentials have no explicit long-range electrostatics. PET-MAD's energies favour large dipoles more than r²SCAN's do, so it probably exaggerates differences between layers. The slab's free faces can set its gap. The melt's height is fixed by an assumed volume for each oxide, which the added thickness mostly repeats.", "note": "This is one small glass. Its step scatters from glass to glass by 0.6 to 1.2 V, depending on the layer, so only the mean of many is a prediction. A state's shares are as the DFT code divides it among the atoms, and another division would give other shares.", "zero_of_the_shifts": "The blank only adds HfO₂ to HfO₂, which should shift nothing, yet its vacuum step lies 0.26 ± 0.05 V from that of the stack with no layer, for an unknown cause. So the zero of these shifts is unsure by about that much, and those from the blank were mostly more negative than the measured ones. This layer's mean shift is negative from the blank and positive from the stack with no layer, so the calculation doesn't show which way it moves a threshold.", "threshold_shift_of_all_cells_V": {"mean": -0.21, "standard_error": 0.079, "cells": 128, "mean_from_the_stack_with_no_layer": 0.055}, "r2SCAN": {"vacuum_step_hafnia_less_silica_eV": -0.499, "slab_gap_eV": 4.315, "highest_filled_state_shares": {"Si": 0.0, "O": 0.95, "Hf": 0.05, "Be": 0.0, "Li": 0.0}, "lowest_empty_state_shares": {"Si": 0.03, "O": 0.46, "Hf": 0.48, "Be": 0.02, "Li": 0.01}, "threshold_shift_V": -1.028, "largest_force_left_eV_per_angstrom": 0.102, "dopants": {"Be": {"effective_coordination_number": 3.24, "oxygen_bond_angstrom": 1.563, "share_of_its_oxygens_on_Si": 0.33, "share_of_its_oxygens_on_Hf": 0.73}, "Li": {"effective_coordination_number": 3.49, "oxygen_bond_angstrom": 2.041, "share_of_its_oxygens_on_Si": 0.67, "share_of_its_oxygens_on_Hf": 0.44}}, "Si_O_Si_bridges": 42, "oxygens_on_one_Si": 12, "O_O_bonds": 0}, "structure_from_the_learned_potentials": {"cell_angstrom": [10.5, 10.5, 28.0], "elements": "Si Si O O Si O Si O Si Si O O O O O O Si O O Si O O Si O O O O O Si O O O O Si O O Si Si O O Si O Si Si O O Si Si O O O O O O Si O O O O O O O Si O O Si O Si Si O O Si O O O Hf Hf O Hf Hf O Hf Hf O O O O O O Hf O O O O O O O O O Hf Hf O O O Hf Hf O O O Hf O O O O Hf O Hf O O Hf Hf O Hf Hf Hf Hf O O O O O Hf O Hf O O O O O Hf O O O Hf Be O Be O O O Be O Be Li Be Li O O Be", "tags": "101011110001111000100001101100000001100111100011101010011100011000010001112212221112122122111221222121121112122221211122121121211122221121211122111111111111111", "positions_angstrom": [[2.306, 3.833, 14.104], [3.743, 7.962, 6.455], [10.026, 7.007, 13.275], [6.683, 7.696, 8.35], [5.794, 8.391, 11.469], [1.294, 7.751, 9.867], [9.928, 8.41, 12.503], [2.712, 5.613, 9.496], [7.82, 4.75, 7.508], [2.595, 2.684, 7.784], [5.491, 1.182, 6.621], [4.707, 1.258, 14.123], [3.023, 10.466, 15.153], [9.009, 9.464, 13.254], [5.809, 9.769, 10.615], [7.615, 5.301, 9.026], [2.109, 6.927, 8.764], [10.08, 1.79, 8.621], [6.342, 7.021, 10.733], [6.416, 6.373, 9.234], [4.412, 10.348, 8.583], [3.906, 3.559, 8.103], [4.159, 0.345, 7.047], [0.548, 1.32, 11.253], [7.461, 9.346, 15.27], [9.396, 4.462, 7.344], [5.82, 3.135, 12.677], [4.48, 1.557, 10.955], [6.806, 7.455, 6.738], [1.114, 6.364, 7.632], [6.284, 1.548, 9.118], [2.072, 2.208, 9.22], [2.573, 7.153, 5.603], [4.028, 4.717, 9.224], [5.128, 5.672, 8.571], [2.136, 2.445, 15.038], [10.469, 8.682, 9.635], [6.64, 1.864, 7.552], [7.368, 5.939, 6.482], [3.227, 3.384, 12.815], [0.706, 1.63, 15.303], [1.09, 7.667, 16.781], [1.089, 0.408, 12.508], [9.496, 8.738, 6.81], [3.752, 9.564, 6.155], [1.523, 3.654, 7.111], [7.5, 9.771, 13.714], [0.756, 1.262, 9.63], [4.501, 4.146, 10.649], [0.493, 5.216, 5.415], [5.537, 4.275, 16.99], [6.892, 3.44, 7.275], [0.862, 4.335, 13.607], [9.544, 8.254, 8.371], [1.056, 6.641, 6.04], [7.761, 5.734, 15.249], [9.523, 8.39, 10.918], [0.834, 9.266, 12.435], [3.296, 7.754, 8.019], [2.926, 1.389, 6.894], [8.011, 1.134, 7.155], [0.697, 10.134, 9.416], [4.462, 2.989, 11.788], [10.473, 7.84, 5.858], [5.292, 7.533, 6.122], [9.605, 1.288, 7.127], [10.063, 10.273, 6.745], [5.211, 0.571, 9.854], [0.107, 3.94, 6.407], [7.954, 8.522, 6.268], [10.096, 2.412, 6.018], [7.224, 9.317, 16.873], [8.7, 9.331, 17.665], [4.313, 7.986, 11.971], [1.933, 4.044, 20.768], [8.653, 0.543, 22.15], [1.987, 5.718, 17.158], [4.651, 7.549, 20.575], [3.406, 0.545, 22.16], [6.067, 2.295, 21.049], [5.078, 6.03, 13.987], [10.176, 7.577, 18.398], [6.704, 2.404, 17.026], [9.904, 4.047, 20.564], [0.036, 5.143, 16.283], [9.902, 0.546, 20.568], [4.702, 2.298, 22.526], [0.512, 2.246, 18.752], [4.652, 0.549, 20.572], [0.82, 5.795, 21.05], [2.241, 3.752, 17.535], [6.438, 0.23, 17.172], [5.841, 2.329, 18.913], [9.901, 7.546, 20.565], [1.932, 7.547, 20.77], [5.661, 9.277, 19.066], [9.95, 2.298, 22.524], [7.51, 9.296, 22.574], [7.509, 5.791, 22.579], [6.618, 4.588, 14.006], [6.067, 9.295, 21.052], [10.032, 2.721, 15.619], [2.858, 4.998, 15.135], [2.259, 2.296, 22.585], [4.685, 7.562, 18.452], [4.643, 0.494, 18.439], [3.195, 7.675, 14.296], [2.26, 9.296, 22.584], [8.594, 6.585, 18.04], [3.404, 7.545, 22.162], [7.182, 0.545, 20.758], [4.652, 4.053, 20.574], [1.932, 0.545, 20.772], [6.342, 7.905, 17.062], [0.819, 2.295, 21.053], [3.243, 2.009, 18.956], [9.779, 5.313, 14.319], [3.725, 6.959, 16.557], [9.951, 9.292, 22.524], [8.656, 7.542, 22.151], [9.871, 3.586, 17.482], [7.508, 2.293, 22.573], [7.044, 5.849, 17.191], [9.995, 0.416, 18.275], [0.818, 9.294, 21.053], [2.66, 8.697, 15.995], [7.182, 4.045, 20.759], [3.55, 9.34, 17.699], [0.673, 0.581, 16.553], [3.402, 5.756, 18.649], [7.178, 7.543, 20.766], [3.404, 4.045, 22.161], [9.951, 5.793, 22.521], [8.655, 4.043, 22.149], [0.707, 5.884, 18.808], [8.636, 1.744, 17.655], [4.702, 5.796, 22.536], [7.262, 0.832, 13.451], [2.259, 5.796, 22.581], [4.223, 3.853, 18.491], [7.995, 4.056, 17.513], [5.933, 5.992, 18.92], [4.704, 9.298, 22.53], [6.065, 5.793, 21.057], [1.98, 2.485, 18.324], [8.449, 4.259, 13.282], [4.329, 7.262, 13.317], [6.746, 2.843, 15.015], [2.683, 0.312, 12.508], [0.343, 1.006, 13.829], [3.954, 1.289, 15.488], [0.572, 9.338, 18.955], [3.552, 0.379, 13.725], [8.683, 2.248, 13.755], [3.825, 6.26, 15.032], [2.661, 8.805, 12.037], [4.566, 1.793, 16.78], [6.595, 8.71, 12.851], [6.097, 1.835, 13.797]]}, "structure_after_r2SCAN": {"cell_angstrom": [10.5, 10.5, 28.0], "elements": "Si Si O O Si O Si O Si Si O O O O O O Si O O Si O O Si O O O O O Si O O O O Si O O Si Si O O Si O Si Si O O Si Si O O O O O O Si O O O O O O O Si O O Si O Si Si O O Si O O O Hf Hf O Hf Hf O Hf Hf O O O O O O Hf O O O O O O O O O Hf Hf O O O Hf Hf O O O Hf O O O O Hf O Hf O O Hf Hf O Hf Hf Hf Hf O O O O O Hf O Hf O O O O O Hf O O O Hf Be O Be O O O Be O Be Li Be Li O O Be", "tags": "101011110001111000100001101100000001100111100011101010011100011000010001112212221112122122111221222121121112122221211122121121211122221121211122111111111111111", "positions_angstrom": [[2.26, 3.776, 13.972], [3.743, 7.962, 6.455], [10.028, 6.953, 13.174], [6.683, 7.696, 8.35], [5.809, 8.384, 11.416], [1.29, 7.747, 9.862], [9.92, 8.371, 12.444], [2.714, 5.613, 9.495], [7.82, 4.75, 7.508], [2.595, 2.684, 7.784], [5.491, 1.182, 6.621], [4.74, 1.215, 13.948], [3.103, 10.396, 15.012], [9.012, 9.411, 13.21], [5.875, 9.76, 10.564], [7.615, 5.301, 9.026], [2.109, 6.927, 8.764], [10.08, 1.79, 8.621], [6.391, 7.004, 10.731], [6.416, 6.373, 9.234], [4.412, 10.348, 8.583], [3.906, 3.559, 8.103], [4.159, 0.345, 7.047], [0.525, 1.298, 11.218], [7.462, 9.344, 15.178], [9.396, 4.462, 7.344], [5.844, 3.08, 12.558], [4.452, 1.516, 10.904], [6.806, 7.455, 6.738], [1.114, 6.364, 7.632], [6.284, 1.548, 9.118], [2.072, 2.208, 9.22], [2.573, 7.153, 5.603], [4.028, 4.717, 9.224], [5.128, 5.672, 8.571], [2.095, 2.407, 14.903], [10.478, 8.687, 9.621], [6.64, 1.864, 7.552], [7.368, 5.939, 6.482], [3.221, 3.327, 12.722], [0.68, 1.598, 15.195], [1.072, 7.608, 16.592], [1.084, 0.354, 12.437], [9.496, 8.738, 6.81], [3.752, 9.564, 6.155], [1.523, 3.654, 7.111], [7.506, 9.751, 13.631], [0.762, 1.252, 9.612], [4.518, 4.128, 10.622], [0.493, 5.216, 5.415], [5.529, 4.233, 16.787], [6.892, 3.44, 7.275], [0.828, 4.258, 13.428], [9.544, 8.254, 8.371], [1.056, 6.641, 6.04], [7.775, 5.676, 15.093], [9.497, 8.393, 10.869], [0.827, 9.216, 12.38], [3.296, 7.754, 8.019], [2.926, 1.389, 6.894], [8.011, 1.134, 7.155], [0.714, 10.127, 9.374], [4.461, 2.942, 11.724], [10.473, 7.84, 5.858], [5.292, 7.533, 6.122], [9.605, 1.288, 7.127], [10.063, 10.273, 6.745], [5.226, 0.549, 9.837], [0.107, 3.94, 6.407], [7.954, 8.522, 6.268], [10.096, 2.412, 6.018], [7.211, 9.274, 16.77], [8.682, 9.277, 17.552], [4.312, 7.966, 11.831], [1.927, 3.991, 20.571], [8.647, 0.49, 21.952], [1.982, 5.664, 16.971], [4.645, 7.496, 20.377], [3.4, 0.492, 21.962], [6.061, 2.242, 20.852], [5.054, 5.979, 13.834], [10.166, 7.526, 18.215], [6.731, 2.357, 16.885], [9.898, 3.994, 20.366], [0.025, 5.078, 16.121], [9.896, 0.493, 20.37], [4.696, 2.246, 22.328], [0.531, 2.198, 18.582], [4.646, 0.496, 20.374], [0.814, 5.742, 20.852], [2.244, 3.713, 17.364], [6.44, 0.197, 17.044], [5.83, 2.3, 18.732], [9.895, 7.494, 20.367], [1.926, 7.494, 20.572], [5.671, 9.221, 18.868], [9.944, 2.245, 22.326], [7.504, 9.243, 22.376], [7.503, 5.738, 22.381], [6.627, 4.538, 13.875], [6.061, 9.242, 20.854], [10.006, 2.679, 15.511], [2.817, 4.96, 14.972], [2.253, 2.243, 22.388], [4.671, 7.516, 18.267], [4.625, 0.436, 18.256], [3.141, 7.61, 14.089], [2.254, 9.243, 22.387], [8.582, 6.533, 17.872], [3.398, 7.493, 21.964], [7.176, 0.492, 20.561], [4.646, 4.0, 20.377], [1.926, 0.493, 20.574], [6.336, 7.854, 16.89], [0.813, 2.242, 20.856], [3.242, 1.953, 18.756], [9.765, 5.244, 14.172], [3.725, 6.927, 16.352], [9.945, 9.239, 22.327], [8.65, 7.489, 21.953], [9.863, 3.58, 17.396], [7.502, 2.24, 22.375], [7.036, 5.804, 17.026], [9.992, 0.366, 18.129], [0.812, 9.242, 20.855], [2.644, 8.637, 15.83], [7.176, 3.992, 20.562], [3.533, 9.275, 17.534], [0.689, 0.526, 16.419], [3.385, 5.727, 18.457], [7.172, 7.49, 20.568], [3.398, 3.992, 21.963], [9.945, 5.74, 22.324], [8.649, 3.99, 21.951], [0.674, 5.809, 18.611], [8.65, 1.716, 17.536], [4.696, 5.743, 22.338], [7.293, 0.801, 13.312], [2.253, 5.743, 22.383], [4.222, 3.809, 18.298], [7.981, 4.016, 17.356], [5.909, 5.93, 18.729], [4.698, 9.245, 22.333], [6.059, 5.74, 20.86], [1.985, 2.436, 18.129], [8.432, 4.21, 13.116], [4.313, 7.192, 13.154], [6.788, 2.79, 14.866], [2.675, 0.249, 12.399], [0.325, 0.935, 13.746], [4.044, 1.183, 15.332], [0.581, 9.28, 18.765], [3.579, 0.331, 13.582], [8.675, 2.213, 13.65], [3.788, 6.211, 14.852], [2.628, 8.666, 12.134], [4.59, 1.746, 16.606], [6.571, 8.688, 12.812], [6.135, 1.804, 13.66]]}, "run_times": ["melt and quench of 2 cells with the learned potential PET-MAD, 64 runs (159 atoms): 2,230 to 5,603 s each on 4 vCPUs (AMD EPYC, Intel Xeon).", "r²SCAN relaxation, 128 runs (159 atoms): 107 to 1,411 s each on 16 vCPUs (AMD EPYC, Intel Xeon).", "HSE06 single point, 4 runs (159 atoms): 487 to 757 s each on 16 vCPUs (AMD EPYC, Intel Xeon)."]}